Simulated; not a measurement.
{"formula": "RaMgF4", "space_group": "Cmc2_1", "property": "band gap", "method": {"name": "HSE06, without phonons or spin–orbit coupling, but for the values that name the coupling", "program": "dft"}, "notes": ["The change that spin–orbit coupling makes to the gap is from HSE06 made self-consistent with it.", "The remaining notes are on the crystal's structure and ground state.", "Nearly all the compounds of Ra from which the hull is built are copies of like elements' compounds, so a missing competing phase is likelier than usual."], "structure": {"cell": {"a": 4.217, "b": 14.399, "c": 5.883}, "sites": [["Ra", "4a", 0, 0.1408, 0], ["Mg", "4a", 0, 0.4101, 0.0084], ["F", "4a", 0, 0.0805, 0.5092], ["F", "4a", 0, 0.3112, 0.2315], ["F", "4a", 0, 0.3182, 0.7698], ["F", "4a", 0, 0.4938, 0.2733]], "relaxed_in": "r²SCAN", "starting_structure": "a guess, made by putting other elements into another crystal's structure, with its cell estimated from like compounds, by learned potentials and a fit to DFT's volumes"}, "values": {"band_gap_eV": 8.84, "gap_type": "direct", "valence_top_at": "Γ", "conduction_bottom_at": "Γ", "least_direct_gap_eV": 8.84, "band_gap_with_spin_orbit_eV": 8.68, "least_direct_gap_with_spin_orbit_eV": 8.68}, "ground_state": {"method": "r²SCAN", "program": "dft", "energy_above_hull_meV_per_atom": 7, "band_gap_eV": 7.63, "band_gap_with_spin_orbit_eV": 7.51, "magnetic_order": "none"}, "notes_on_the_results": {"on_the_method": {"known_error": "In our tests on 19 halides to which it gave over 6 eV, HSE06 was 2 eV narrower than the measured gap on average."}}, "run_times": {"this_property": ["HSE06 single point with band energies (12 atoms, 36 k-points, bands at 5 k-points): 18 s on 16 vCPUs (AMD EPYC).", "HSE06 single point (12 atoms, 36 k-points): 21 s on 16 vCPUs (Intel Xeon).", "HSE06+SOC single point (12 atoms, 36 k-points): 4.8 min on 32 vCPUs (Intel Xeon).", "Together these used 2.7 vCPU-hours."]}}